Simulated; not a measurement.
{"formula": "SrIn2As2", "space_group": "P2/m", "property": "Bader charges", "method": {"name": "r²SCAN+rVV10, with Bader's analysis of the density", "program": "our DFT code", "known_error": "In our tests on over 100 crystals, our DFT code's and VASP's mean charges of an element differed by 0.01 e in the median, and by about 0.3 e at most, in perchlorates, where our DFT code's match a calculation with all the electrons."}, "notes": ["Sites are numbered by element in the order of the structure's list, and are given only where an element's atoms differ by 0.05 e or more.", "A Bader charge is not an oxidation state: in a salt it's usually smaller, and in an alloy it also counts how the atoms share the space.", "Our own script averages the atoms' charges, and gives any maximum of the density on a bond between two like atoms of a non-metal or metalloid to those atoms."], "caution": "The crystal's structure or ground state is in some doubt; see the notes after the results.", "structure": {"cell": {"a": 10.087, "b": 4.235, "c": 13.097, "beta": 95.66}, "sites": [["Sr", "1a", 0, 0, 0], ["Sr", "1g", 0.5, 0, 0.5], ["Sr", "2n", 0.1917, 0.5, 0.2815], ["In", "2m", 0.1173, 0, 0.5669], ["In", "2m", 0.3911, 0, 0.0591], ["In", "2n", 0.1951, 0.5, 0.8311], ["In", "2n", 0.4115, 0.5, 0.7202], ["As", "2m", 0.0426, 0, 0.7618], ["As", "2m", 0.4226, 0, 0.2656], ["As", "2n", 0.224, 0.5, 0.0366], ["As", "2n", 0.2747, 0.5, 0.5293]], "relaxed_in": "r²SCAN+rVV10", "starting_structure": "a guess, made by putting other elements into another crystal's structure, and relaxing or resizing it with learned potentials"}, "values": {"mean_charges_e": {"Sr": 1.45, "In": 0.55, "As": -1.27}, "charges_of_unlike_sites_e": {"In1": 0.53, "In2": 0.6, "In3": 0.53, "In4": 0.52}, "mean_basin_volumes_Å3": {"Sr": 20.0, "In": 25.5, "As": 34.0}}, "ground_state": {"method": "r²SCAN+rVV10", "program": "our DFT code", "energy_above_hull_meV_per_atom": 13, "magnetic_order": "none"}, "notes_on_the_results": {"notes": ["The remaining notes are on the crystal's structure and ground state.", "The crystal lies 13 meV per atom above another structure of this formula, one from the Materials Project in space group P6_3/mmc.", "At its size, the gap in r²SCAN+rVV10 is typically 20 to 40% too narrow, by our tests, and can be under half the real one."]}, "run_times": {"this_property": ["Our DFT code, r²SCAN+rVV10 single point with Bader charges (20 atoms, 72 k-points): 27 s on 16 vCPUs (AMD EPYC)."]}}